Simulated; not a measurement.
{"formula": "Na3Ni2PtO6", "space_group": "C2/m", "property": "magnetic ground state among collinear orders", "method": {"name": "r²SCAN+U (U = 2.4 eV on Ni)", "program": "dft", "known_error": "On oxides and halides with a U in our tests, it told rightly whether a magnet has a net moment or is an antiferromagnet in 158 of 184, missed measured ordered moments by 0.3 μB on average, and gave an order to 10 of 11 that really have none. Its competing phases and elements may have used any of our builds. Put on one zero, their energies agreed within 0.13 meV per atom in nine of ten, but about one magnetic run in fifty ended in another state."}, "notes": ["The moments are spins alone, and a site's is that within a sphere whose radius is about 0.4 of its atom's shortest bond.", "The values with spin–orbit coupling rest on a further run, with no atom moved and the spins started along c. All the others leave it out.", "The polarisation is averaged over about 0.1 eV."], "caution": "Some of these results are doubtful; see the notes after them.", "structure": {"cell": {"a": 5.29, "b": 9.158, "c": 5.495, "beta": 108.81}, "sites": [["Na", "2a", 0, 0, 0], ["Na", "4g", 0, 0.3295, 0], ["Ni", "4h", 0, 0.1667, 0.5], ["Pt", "2d", 0, 0.5, 0.5], ["O", "4i", 0.2424, 0, 0.7016], ["O", "8j", 0.2299, 0.3371, 0.7022]], "relaxed_in": "r²SCAN+U (U = 2.4 eV on Ni)", "starting_structure": "a calculated one from the Alexandria database"}, "values": {"magnetic_order": "ferromagnetic", "kind_of_order_is_decided_in_this_method": true, "net_moment_μB_per_formula_unit": 3.0, "magnetisation_T": 0.28, "site_moments_μB": {"Ni": 1.59, "Pt": -0.19}, "spin_polarisation_at_fermi_level_percent": 100, "whole_band_gap_of_the_insulating_spin_eV": 3.06, "with_spin_orbit": {"sizes_of_spin_moments_μB": {"Ni": 1.59, "Pt": 0.18}, "net_spin_moment_μB_per_formula_unit": 3.06}, "without_it_on_the_same_k_points": {"sizes_of_spin_moments_μB": {"Ni": 1.58, "Pt": 0.19}, "net_spin_moment_μB_per_formula_unit": 3.0}, "list_of_orders": [{"order": "parallel spins", "energy_meV_per_magnetic_atom": 0}, {"order": "spins opposed in 2/3 of the Ni–Ni pairs at 3.05 Å and 3/4 at 5.49 Å", "energy_meV_per_magnetic_atom": 5.3}, {"order": "spins opposed in none of the Ni–Ni pairs at 3.05 Å and half at 5.49 Å", "energy_meV_per_magnetic_atom": 5.8}, {"order": "spins opposed in 2/3 of the Ni–Ni pairs at 3.05 Å and half at 5.49 Å", "energy_meV_per_magnetic_atom": 5.9}, {"order": "spins opposed in all of the Ni–Ni pairs at 3.05 Å and half at 5.49 Å", "energy_meV_per_magnetic_atom": 56}]}, "ground_state": {"method": "r²SCAN+U", "program": "dft", "energy_above_hull_meV_per_atom": 0}, "notes_on_the_results": {"notes": ["By their coarse meshes of k-points, the list's energies can be several meV off.", "This is the lowest state found from 15 collinear starts. The list's distances and energies, per Ni, are from rougher runs with fewer k-points, on the structure relaxed from parallel spins. With the full k-points, and relaxed only where that promised a gain, the best other state lies 5.8 meV per Ni higher. The list leaves out further states, from +12.8 up.", "The electrons with a U may settle in several states, and this is the lowest that a search found in this cell.", "The ground state's Fermi level lies about 0.2 eV below a gap of about 2.4 eV, with 1 hole between them for every 12 atoms. It is a half-metal, with its gap in the minority spin.", "The crystal comes out as a metal with its U, which suits insulators: a U favours moments, and an order of charges or orbitals that would open a gap can be missed."]}}